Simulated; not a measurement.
{"series": "Monolayers with Re on the site of a cation", "what_changes": "the host", "about": "These values are gathered from the members' own records, and the series may have further members that aren't given here. A pair of members is compared in the methods that have both. The methods disagree on it if two put it in opposite orders, each by more than any stated margin, and it's otherwise too close to tell if one is within that margin. Signs are counted likewise. A percentage is null where the mean size is within the margin. Agreement between methods doesn't show that they're right.", "quantities": [{"quantity": "the neutral defect's formation energy, with every element from its own phase, in eV", "methods_and_checks": ["Plane-wave DFT, of single defects or pairs in free-standing monolayers, in cells of 72 to 252 sites at Γ, with no spin–orbit coupling. Each charge's lowest shape and spin was searched for, and charged cells are corrected to a lone defect. HSE06, r²SCAN+rVV10 and rev-vdW-DF2 are relaxed on their own lattices. The screened hybrid, whose exact exchange follows the sheet's screening, is a single point on HSE06's structure. X_Y is X on a site of Y, v a vacancy, ad an adatom and i an interstitial. The levels missed their lab check, by about 15% of the gap against 12 that were measured on substrates, and ordered those no better than chance. HSE06's type of doping was right in 24 of 26 cases. No formation energy was checked against a measurement."], "members": [{"member": "Re_Mo in MoS₂", "note": "Its reservoir is a metal that HSE06 suits poorly. The defect overlaps its images, so this value depends on the cell's size. In r²SCAN+rVV10 it moves by +0.14 eV from Γ to the zone's boundary.", "HSE06": 1.9, "r²SCAN+rVV10": 1.94, "rev-vdW-DF2": 1.92}, {"member": "Re_W in WSe₂", "note": "Its reservoir is a metal that HSE06 suits poorly.", "HSE06": 1.5, "r²SCAN+rVV10": 1.55, "rev-vdW-DF2": 1.57}, {"member": "Re_Mo in MoSe₂", "note": "Its reservoir is a metal that HSE06 suits poorly.", "HSE06": 1.76, "r²SCAN+rVV10": 1.87, "rev-vdW-DF2": 1.85}, {"member": "Re_Mo in MoTe₂", "note": "Its reservoir is a metal that HSE06 suits poorly.", "HSE06": 1.36, "r²SCAN+rVV10": 1.5, "rev-vdW-DF2": 1.5}, {"member": "Re_B in h-BN", "note": "Its reservoir is a metal that HSE06 suits poorly. The defect bends or strains the whole cell, so its energies depend on the cell's size, and a substrate would change them.", "HSE06": 8.67, "r²SCAN+rVV10": 8.9, "rev-vdW-DF2": 8.9}, {"member": "Re_In in InSe", "note": "Its reservoir is a metal that HSE06 suits poorly. At the charge 0, r²SCAN+rVV10 has another shape or spin than HSE06, and rev-vdW-DF2 starts from that.", "HSE06": 3.92, "r²SCAN+rVV10": 4.21, "rev-vdW-DF2": 3.88}, {"member": "Re_Hf in HfS₂", "note": "Its reservoir is a metal that HSE06 suits poorly.", "HSE06": 4.63, "r²SCAN+rVV10": 4.88, "rev-vdW-DF2": 4.77}, {"member": "Re_Zr in ZrS₂", "note": "Its reservoir is a metal that HSE06 suits poorly.", "HSE06": 4.69, "r²SCAN+rVV10": 4.96, "rev-vdW-DF2": 4.83}, {"member": "Re_Hf in HfSe₂", "note": "Its reservoir is a metal that HSE06 suits poorly.", "HSE06": 4.38, "r²SCAN+rVV10": 4.62, "rev-vdW-DF2": 4.49}, {"member": "Re_Zr in ZrSe₂", "note": "Its reservoir is a metal that HSE06 suits poorly.", "HSE06": 4.5, "r²SCAN+rVV10": 4.78, "rev-vdW-DF2": 4.62}, {"member": "Re_Pt in PtSe₂", "note": "Its reservoir is a metal that HSE06 suits poorly.", "HSE06": 1.34, "r²SCAN+rVV10": 1.35, "rev-vdW-DF2": 1.74}, {"member": "Re_Pt in PtS₂", "note": "Its reservoir is a metal that HSE06 suits poorly.", "HSE06": 0.8, "r²SCAN+rVV10": 0.84, "rev-vdW-DF2": 1.21}, {"member": "Re_Sn in SnS₂", "note": "Its reservoir is a metal that HSE06 suits poorly.", "HSE06": 0.33, "r²SCAN+rVV10": 0.7, "rev-vdW-DF2": 0.75}, {"member": "Re_Sn in SnSe₂", "note": "Its reservoir is a metal that HSE06 suits poorly.", "HSE06": 0.59, "r²SCAN+rVV10": 0.95, "rev-vdW-DF2": 0.98}, {"member": "Re_Pd in PdSe₂", "note": "Its reservoir is a metal that HSE06 suits poorly.", "HSE06": 2.99, "r²SCAN+rVV10": 2.99, "rev-vdW-DF2": 3.28}, {"member": "Re_Ga in GaSe", "note": "Its reservoir is a metal that HSE06 suits poorly.", "HSE06": 4.01, "r²SCAN+rVV10": 4.17, "rev-vdW-DF2": 3.99}, {"member": "Re_Ga in GaS", "note": "Its reservoir is a metal that HSE06 suits poorly.", "HSE06": 3.83, "r²SCAN+rVV10": 3.98, "rev-vdW-DF2": 3.79}, {"member": "Re_Mo in MoSi₂N₄", "note": "Its reservoir is a metal that HSE06 suits poorly. A carrier spreads over the cell, so this value depends on the cell's size. In r²SCAN+rVV10 it moves by +0.24 eV from Γ to the zone's boundary.", "HSE06": 2.16, "r²SCAN+rVV10": 2.21, "rev-vdW-DF2": 2.16}, {"member": "Re_W in WSi₂N₄", "note": "Its reservoir is a metal that HSE06 suits poorly. The defect overlaps its images, so this value depends on the cell's size. In r²SCAN+rVV10 it moves by +0.21 eV from Γ to the zone's boundary.", "HSE06": 2.62, "r²SCAN+rVV10": 2.61, "rev-vdW-DF2": 2.56}, {"member": "Re_Sn in SnS", "note": "Its reservoir is a metal that HSE06 suits poorly. The defect bends or strains the whole cell, so its energies depend on the cell's size, and a substrate would change them.", "HSE06": 2.74, "r²SCAN+rVV10": 3.12, "rev-vdW-DF2": 3.37}, {"member": "Re_Mo in MoSSe", "note": "Its reservoir is a metal that HSE06 suits poorly.", "HSE06": 1.82, "r²SCAN+rVV10": 1.9, "rev-vdW-DF2": 1.86}, {"member": "Re_W in WSSe", "note": "Its reservoir is a metal that HSE06 suits poorly.", "HSE06": 1.65, "r²SCAN+rVV10": 1.7, "rev-vdW-DF2": 1.7}, {"member": "Re_W in WTe₂", "note": "Its reservoir is a metal that HSE06 suits poorly.", "HSE06": 0.83, "r²SCAN+rVV10": 0.89, "rev-vdW-DF2": 0.96}, {"member": "Re_Pd in PdS₂", "note": "Its reservoir is a metal that HSE06 suits poorly.", "HSE06": 2.58, "r²SCAN+rVV10": 2.58, "rev-vdW-DF2": 2.84}, {"member": "Re_Zr in ZrNCl", "note": "Its reservoir is a metal that HSE06 suits poorly. The defect overlaps its images, so this value depends on the cell's size. In r²SCAN+rVV10 it moves by +0.14 eV from Γ to the zone's boundary. In rev-vdW-DF2 a carrier spreads over the cell, unlike in HSE06. At the charge 0, r²SCAN+rVV10 has another shape or spin than HSE06, and rev-vdW-DF2 starts from that.", "HSE06": 7.19, "r²SCAN+rVV10": 7.22, "rev-vdW-DF2": 6.95}, {"member": "Re_Ti in TiS₃", "note": "Its reservoir is a metal that HSE06 suits poorly. A carrier spreads over the cell, so this value depends on the cell's size. In r²SCAN+rVV10 it moves by +0.29 eV from Γ to the zone's boundary.", "HSE06": 4.13, "r²SCAN+rVV10": 3.99, "rev-vdW-DF2": 3.55}], "agreement": {"margin": 0.1, "all methods": {"on_each_member's_sign": {"agree": 26, "disagree": 0}, "on_each_pair's_order": {"agree": 306, "disagree": 7, "too_close_to_tell": 12}}, "r²SCAN+rVV10 against HSE06": {"on_each_member's_sign": {"agree": 26, "disagree": 0}, "on_each_pair's_order": {"agree": 308, "disagree": 4, "too_close_to_tell": 13}, "mean_difference": 0.134, "mean_absolute_difference_as_percent_of_the_mean_size": 4.9, "mean_absolute_difference_in_changes_between_members_as_percent_of_their_mean_size": 7.2}, "rev-vdW-DF2 against HSE06": {"on_each_member's_sign": {"agree": 26, "disagree": 0}, "on_each_pair's_order": {"agree": 308, "disagree": 4, "too_close_to_tell": 13}, "mean_difference": 0.119, "mean_absolute_difference_as_percent_of_the_mean_size": 6.6, "mean_absolute_difference_in_changes_between_members_as_percent_of_their_mean_size": 11.7}}}, {"quantity": "the (+1/0) level, in eV above the middle of each method's own gap", "methods_and_checks": ["Plane-wave DFT, of single defects or pairs in free-standing monolayers, in cells of 72 to 252 sites at Γ, with no spin–orbit coupling. Each charge's lowest shape and spin was searched for, and charged cells are corrected to a lone defect. HSE06, r²SCAN+rVV10 and rev-vdW-DF2 are relaxed on their own lattices. The screened hybrid, whose exact exchange follows the sheet's screening, is a single point on HSE06's structure. X_Y is X on a site of Y, v a vacancy, ad an adatom and i an interstitial. The levels missed their lab check, by about 15% of the gap against 12 that were measured on substrates, and ordered those no better than chance. HSE06's type of doping was right in 24 of 26 cases. No formation energy was checked against a measurement."], "members": [{"member": "Re_Mo in MoS₂", "note": "HSE06's gap is 2.22 eV. The defect overlaps its images, so this value depends on the cell's size. In r²SCAN+rVV10 it moves by +0.13 eV from Γ to the zone's boundary.", "HSE06": 0.44, "screened hybrid": 0.46, "r²SCAN+rVV10": 0.36, "rev-vdW-DF2": 0.36}, {"member": "Re_W in WSe₂", "note": "HSE06's gap is 2.08 eV.", "HSE06": 0.16, "screened hybrid": 0.17, "r²SCAN+rVV10": 0.17, "rev-vdW-DF2": 0.17}, {"member": "Re_Mo in MoSe₂", "note": "HSE06's gap is 1.98 eV.", "HSE06": 0.26, "screened hybrid": 0.29, "r²SCAN+rVV10": 0.26, "rev-vdW-DF2": 0.27}, {"member": "Re_Mo in MoTe₂", "note": "HSE06's gap is 1.57 eV.", "HSE06": 0.04, "screened hybrid": 0.1, "r²SCAN+rVV10": 0.08, "rev-vdW-DF2": 0.14}, {"member": "Re_B in h-BN", "note": "HSE06's gap is 5.67 eV.", "HSE06": -1.01, "screened hybrid": -0.83, "r²SCAN+rVV10": -1.19, "rev-vdW-DF2": -1.05}, {"member": "Re_In in InSe", "note": "HSE06's gap is 2.27 eV. At the charge +1, r²SCAN+rVV10 has another shape or spin than HSE06, and rev-vdW-DF2 starts from that. At the charge 0, r²SCAN+rVV10 has another shape or spin than HSE06, and rev-vdW-DF2 starts from that.", "HSE06": -0.35, "screened hybrid": -0.37, "r²SCAN+rVV10": -0.36, "rev-vdW-DF2": -0.23}, {"member": "Re_Hf in HfS₂", "note": "HSE06's gap is 2.18 eV.", "HSE06": -1.05, "screened hybrid": -1.06, "r²SCAN+rVV10": -0.9, "rev-vdW-DF2": -0.67}, {"member": "Re_Zr in ZrS₂", "note": "HSE06's gap is 2.05 eV.", "HSE06": -0.82, "screened hybrid": -0.82, "r²SCAN+rVV10": -0.67, "rev-vdW-DF2": -0.48}, {"member": "Re_Hf in HfSe₂", "note": "No such level was found in or near the gap."}, {"member": "Re_Zr in ZrSe₂", "note": "No such level was found in or near the gap."}, {"member": "Re_Pt in PtSe₂", "note": "HSE06's gap is 1.98 eV.", "HSE06": -1.01, "screened hybrid": -0.89, "r²SCAN+rVV10": -0.82, "rev-vdW-DF2": -0.52}, {"member": "Re_Pt in PtS₂", "note": "HSE06's gap is 2.69 eV.", "HSE06": -1.07, "screened hybrid": -0.98, "r²SCAN+rVV10": -0.88, "rev-vdW-DF2": -0.61}, {"member": "Re_Sn in SnS₂", "note": "HSE06's gap is 2.52 eV.", "HSE06": -0.93, "screened hybrid": -0.95, "r²SCAN+rVV10": -0.77, "rev-vdW-DF2": -0.39}, {"member": "Re_Sn in SnSe₂", "note": "HSE06's gap is 1.52 eV. In HSE06 and the screened hybrid the perfect sheet's own level for trapped holes is deeper than this one or within 0.2 eV of it, so in this step the defect holds them little better, if at all.", "HSE06": -0.8, "screened hybrid": -0.8, "r²SCAN+rVV10": -0.66, "rev-vdW-DF2": -0.23}, {"member": "Re_Pd in PdSe₂", "note": "HSE06's gap is 2.21 eV. At the charge +1, r²SCAN+rVV10 has another shape or spin than HSE06, and rev-vdW-DF2 starts from that.", "HSE06": -0.97, "screened hybrid": -0.98, "r²SCAN+rVV10": -0.91, "rev-vdW-DF2": -0.4}, {"member": "Re_Ga in GaSe", "note": "HSE06's gap is 2.85 eV.", "HSE06": -0.78, "screened hybrid": -0.77, "r²SCAN+rVV10": -0.82, "rev-vdW-DF2": -0.58}, {"member": "Re_Ga in GaS", "note": "HSE06's gap is 3.24 eV.", "HSE06": -0.82, "screened hybrid": -0.82, "r²SCAN+rVV10": -0.84, "rev-vdW-DF2": -0.79}, {"member": "Re_Mo in MoSi₂N₄", "note": "HSE06's gap is 2.28 eV. A carrier spreads over the cell, so this is a shallow, band-like level whose depth is mostly set by the cell's size, above all in the screened hybrid. In r²SCAN+rVV10 it moves by +0.24 eV from Γ to the zone's boundary.", "HSE06": 0.59, "screened hybrid": 0.6, "r²SCAN+rVV10": 0.48, "rev-vdW-DF2": 0.43}, {"member": "Re_W in WSi₂N₄", "note": "HSE06's gap is 2.64 eV. The defect overlaps its images, so this value depends on the cell's size. In r²SCAN+rVV10 it moves by +0.21 eV from Γ to the zone's boundary.", "HSE06": 0.63, "screened hybrid": 0.64, "r²SCAN+rVV10": 0.52, "rev-vdW-DF2": 0.48}, {"member": "Re_Sn in SnS", "note": "HSE06's gap is 2.23 eV. In the screened hybrid the charge +1 is never the lowest (negative U).", "HSE06": -0.18, "screened hybrid": -0.38, "r²SCAN+rVV10": -0.27, "rev-vdW-DF2": -0.03}, {"member": "Re_Mo in MoSSe", "note": "HSE06's gap is 2.10 eV.", "HSE06": 0.36, "screened hybrid": 0.39, "r²SCAN+rVV10": 0.33, "rev-vdW-DF2": 0.32}, {"member": "Re_W in WSSe", "note": "HSE06's gap is 2.24 eV.", "HSE06": 0.25, "screened hybrid": 0.27, "r²SCAN+rVV10": 0.25, "rev-vdW-DF2": 0.23}, {"member": "Re_W in WTe₂", "note": "HSE06's gap is 1.53 eV.", "HSE06": 0.0, "screened hybrid": 0.03, "r²SCAN+rVV10": 0.02, "rev-vdW-DF2": 0.07}, {"member": "Re_Pd in PdS₂", "note": "HSE06's gap is 2.19 eV. At the charge +1, r²SCAN+rVV10 has another shape or spin than HSE06, and rev-vdW-DF2 starts from that. At the charge +1 the same atoms were 0.2 eV lower as another defect, in HSE06, which isn't counted.", "HSE06": -0.93, "screened hybrid": -0.83, "r²SCAN+rVV10": -0.77, "rev-vdW-DF2": -0.47}, {"member": "Re_Zr in ZrNCl", "note": "HSE06's gap is 2.89 eV. The defect overlaps its images, so this value depends on the cell's size. In r²SCAN+rVV10 it moves by +0.13 eV from Γ to the zone's boundary. In rev-vdW-DF2 a carrier spreads over the cell, unlike in HSE06. At the charge 0, r²SCAN+rVV10 has another shape or spin than HSE06, and rev-vdW-DF2 starts from that.", "HSE06": 0.87, "screened hybrid": 0.95, "r²SCAN+rVV10": 0.68, "rev-vdW-DF2": 0.56}, {"member": "Re_Ti in TiS₃", "note": "HSE06's gap is 1.09 eV. A carrier spreads over the cell, so this is a shallow, band-like level whose depth is mostly set by the cell's size, above all in the screened hybrid. In r²SCAN+rVV10 it moves by +0.21 eV from Γ to the zone's boundary.", "HSE06": 0.26, "screened hybrid": 0.17, "r²SCAN+rVV10": 0.02, "rev-vdW-DF2": -0.08}], "agreement": {"margin": 0.1, "all methods": {"on_each_member's_sign": {"agree": 20, "disagree": 0, "too_close_to_tell": 4}, "on_each_pair's_order": {"agree": 206, "disagree": 15, "too_close_to_tell": 55}}, "screened hybrid against HSE06": {"on_each_member's_sign": {"agree": 22, "disagree": 0, "too_close_to_tell": 2}, "on_each_pair's_order": {"agree": 227, "disagree": 0, "too_close_to_tell": 49}, "mean_difference": 0.0188, "mean_absolute_difference_as_percent_of_the_mean_size": 7.9, "mean_absolute_difference_in_changes_between_members_as_percent_of_their_mean_size": 9.9}, "r²SCAN+rVV10 against HSE06": {"on_each_member's_sign": {"agree": 21, "disagree": 0, "too_close_to_tell": 3}, "on_each_pair's_order": {"agree": 222, "disagree": 0, "too_close_to_tell": 54}, "mean_difference": 0.00708, "mean_absolute_difference_as_percent_of_the_mean_size": 16.3, "mean_absolute_difference_in_changes_between_members_as_percent_of_their_mean_size": 19.4}, "rev-vdW-DF2 against HSE06": {"on_each_member's_sign": {"agree": 20, "disagree": 0, "too_close_to_tell": 4}, "on_each_pair's_order": {"agree": 214, "disagree": 11, "too_close_to_tell": 51}, "mean_difference": 0.14, "mean_absolute_difference_as_percent_of_the_mean_size": 38.7, "mean_absolute_difference_in_changes_between_members_as_percent_of_their_mean_size": 42.8}}}, {"quantity": "the (0/-1) level, in eV above the middle of each method's own gap", "methods_and_checks": ["Plane-wave DFT, of single defects or pairs in free-standing monolayers, in cells of 72 to 252 sites at Γ, with no spin–orbit coupling. Each charge's lowest shape and spin was searched for, and charged cells are corrected to a lone defect. HSE06, r²SCAN+rVV10 and rev-vdW-DF2 are relaxed on their own lattices. The screened hybrid, whose exact exchange follows the sheet's screening, is a single point on HSE06's structure. X_Y is X on a site of Y, v a vacancy, ad an adatom and i an interstitial. The levels missed their lab check, by about 15% of the gap against 12 that were measured on substrates, and ordered those no better than chance. HSE06's type of doping was right in 24 of 26 cases. No formation energy was checked against a measurement."], "members": [{"member": "Re_Mo in MoS₂", "note": "HSE06's gap is 2.22 eV. At the charge -1 the carrier is lower when spread over the cell in r²SCAN+rVV10, where a higher state that holds it is counted.", "HSE06": 1.29, "screened hybrid": 1.31, "r²SCAN+rVV10": 1.22, "rev-vdW-DF2": 1.16}, {"member": "Re_W in WSe₂", "note": "HSE06's gap is 2.08 eV.", "HSE06": 0.92, "screened hybrid": 0.95, "r²SCAN+rVV10": 0.92, "rev-vdW-DF2": 0.81}, {"member": "Re_Mo in MoSe₂", "note": "HSE06's gap is 1.98 eV.", "HSE06": 1.03, "screened hybrid": 1.06, "r²SCAN+rVV10": 1.01, "rev-vdW-DF2": 0.9}, {"member": "Re_Mo in MoTe₂", "note": "HSE06's gap is 1.57 eV. At the charge -1, r²SCAN+rVV10 has another shape or spin than HSE06, and rev-vdW-DF2 starts from that.", "HSE06": 0.57, "screened hybrid": 0.67, "r²SCAN+rVV10": 0.68, "rev-vdW-DF2": 0.77}, {"member": "Re_B in h-BN", "note": "HSE06's gap is 5.67 eV.", "HSE06": 2.25, "screened hybrid": 2.54, "r²SCAN+rVV10": 1.97, "rev-vdW-DF2": 1.88}, {"member": "Re_In in InSe", "note": "HSE06's gap is 2.27 eV. At the charge 0, r²SCAN+rVV10 has another shape or spin than HSE06, and rev-vdW-DF2 starts from that.", "HSE06": 0.88, "screened hybrid": 0.9, "r²SCAN+rVV10": 0.96}, {"member": "Re_Hf in HfS₂", "note": "HSE06's gap is 2.18 eV.", "HSE06": 0.81, "screened hybrid": 0.8, "r²SCAN+rVV10": 0.69, "rev-vdW-DF2": 0.44}, {"member": "Re_Zr in ZrS₂", "note": "HSE06's gap is 2.05 eV.", "HSE06": 0.87, "screened hybrid": 0.84, "r²SCAN+rVV10": 0.76, "rev-vdW-DF2": 0.48}, {"member": "Re_Hf in HfSe₂", "note": "HSE06's gap is 1.36 eV.", "HSE06": 0.48, "screened hybrid": 0.47, "r²SCAN+rVV10": 0.39, "rev-vdW-DF2": 0.13}, {"member": "Re_Zr in ZrSe₂", "note": "HSE06's gap is 1.21 eV.", "HSE06": 0.51, "screened hybrid": 0.49, "r²SCAN+rVV10": 0.43, "rev-vdW-DF2": 0.14}, {"member": "Re_Pt in PtSe₂", "note": "HSE06's gap is 1.98 eV.", "HSE06": 0.93, "screened hybrid": 0.97, "r²SCAN+rVV10": 0.9, "rev-vdW-DF2": 0.72}, {"member": "Re_Pt in PtS₂", "note": "HSE06's gap is 2.69 eV.", "HSE06": 1.18, "screened hybrid": 1.16, "r²SCAN+rVV10": 1.09, "rev-vdW-DF2": 0.9}, {"member": "Re_Sn in SnS₂", "note": "HSE06's gap is 2.52 eV.", "HSE06": 0.79, "screened hybrid": 0.82, "r²SCAN+rVV10": 0.68, "rev-vdW-DF2": 0.45}, {"member": "Re_Sn in SnSe₂", "note": "HSE06's gap is 1.52 eV.", "HSE06": 0.55, "screened hybrid": 0.57, "r²SCAN+rVV10": 0.45, "rev-vdW-DF2": 0.25}, {"member": "Re_Pd in PdSe₂", "note": "HSE06's gap is 2.21 eV.", "HSE06": 0.97, "screened hybrid": 0.84, "r²SCAN+rVV10": 0.68, "rev-vdW-DF2": 0.48}, {"member": "Re_Ga in GaSe", "note": "HSE06's gap is 2.85 eV. At the charge -1, r²SCAN+rVV10 has another shape or spin than HSE06, and rev-vdW-DF2 starts from that.", "HSE06": 0.65, "screened hybrid": 0.6, "r²SCAN+rVV10": 0.71, "rev-vdW-DF2": 0.91}, {"member": "Re_Ga in GaS", "note": "HSE06's gap is 3.24 eV. At the charge -1, r²SCAN+rVV10 has another shape or spin than HSE06, and rev-vdW-DF2 starts from that.", "HSE06": 0.86, "screened hybrid": 0.78, "r²SCAN+rVV10": 0.8, "rev-vdW-DF2": 0.83}, {"member": "Re_Mo in MoSi₂N₄", "note": "No such level was found in or near the gap."}, {"member": "Re_W in WSi₂N₄", "note": "HSE06's gap is 2.64 eV. The defect overlaps its images, so this value depends on the cell's size.", "HSE06": 1.43, "screened hybrid": 1.46}, {"member": "Re_Sn in SnS", "note": "HSE06's gap is 2.23 eV.", "HSE06": 0.76, "screened hybrid": 0.76, "r²SCAN+rVV10": 0.62, "rev-vdW-DF2": 0.5}, {"member": "Re_Mo in MoSSe", "note": "HSE06's gap is 2.10 eV. At the charge -1 the carrier is lower when spread over the cell in r²SCAN+rVV10, where a higher state that holds it is counted.", "HSE06": 1.16, "screened hybrid": 1.19, "r²SCAN+rVV10": 1.11, "rev-vdW-DF2": 1.02}, {"member": "Re_W in WSSe", "note": "HSE06's gap is 2.24 eV.", "HSE06": 1.05, "screened hybrid": 1.08, "r²SCAN+rVV10": 1.04, "rev-vdW-DF2": 0.94}, {"member": "Re_W in WTe₂", "note": "HSE06's gap is 1.53 eV.", "HSE06": 0.61, "screened hybrid": 0.65, "r²SCAN+rVV10": 0.63, "rev-vdW-DF2": 0.56}, {"member": "Re_Pd in PdS₂", "note": "HSE06's gap is 2.19 eV. At the charge -1, r²SCAN+rVV10 has another shape or spin than HSE06, and rev-vdW-DF2 starts from that.", "HSE06": 1.26, "screened hybrid": 1.13, "r²SCAN+rVV10": 0.48, "rev-vdW-DF2": 0.03}, {"member": "Re_Zr in ZrNCl", "note": "HSE06's gap is 2.89 eV. The defect overlaps its images, so this value depends on the cell's size. In r²SCAN+rVV10 it moves by +0.15 eV from Γ to the zone's boundary. In rev-vdW-DF2 a carrier spreads over the cell, unlike in HSE06. At the charge 0, r²SCAN+rVV10 has another shape or spin than HSE06, and rev-vdW-DF2 starts from that. At the charge -1, r²SCAN+rVV10 has another shape or spin than HSE06, and rev-vdW-DF2 starts from that.", "HSE06": 1.48, "screened hybrid": 1.53, "r²SCAN+rVV10": 1.21, "rev-vdW-DF2": 1.1}, {"member": "Re_Ti in TiS₃", "note": "HSE06's gap is 1.09 eV. A carrier spreads over the cell at one of the two charges, so this value depends on the cell's size. In r²SCAN+rVV10 it moves by -0.22 eV from Γ to the zone's boundary. At the charge -1 the carrier is lower when spread over the cell in r²SCAN+rVV10, where a higher state that holds it is counted.", "HSE06": 0.73, "screened hybrid": 0.84, "r²SCAN+rVV10": 1.02, "rev-vdW-DF2": 1.03}], "agreement": {"margin": 0.1, "all methods": {"on_each_member's_sign": {"agree": 24, "disagree": 0, "too_close_to_tell": 1}, "on_each_pair's_order": {"agree": 181, "disagree": 39, "too_close_to_tell": 80}}, "screened hybrid against HSE06": {"on_each_member's_sign": {"agree": 25, "disagree": 0}, "on_each_pair's_order": {"agree": 237, "disagree": 0, "too_close_to_tell": 63}, "mean_difference": 0.0156, "mean_absolute_difference_as_percent_of_the_mean_size": 5.6, "mean_absolute_difference_in_changes_between_members_as_percent_of_their_mean_size": 19.7}, "r²SCAN+rVV10 against HSE06": {"on_each_member's_sign": {"agree": 24, "disagree": 0}, "on_each_pair's_order": {"agree": 172, "disagree": 20, "too_close_to_tell": 84}, "mean_difference": -0.0892, "mean_absolute_difference_as_percent_of_the_mean_size": 14.4, "mean_absolute_difference_in_changes_between_members_as_percent_of_their_mean_size": 47.4}, "rev-vdW-DF2 against HSE06": {"on_each_member's_sign": {"agree": 22, "disagree": 0, "too_close_to_tell": 1}, "on_each_pair's_order": {"agree": 147, "disagree": 37, "too_close_to_tell": 69}, "mean_difference": -0.23, "mean_absolute_difference_as_percent_of_the_mean_size": 31.3, "mean_absolute_difference_in_changes_between_members_as_percent_of_their_mean_size": 76.0}}}]}